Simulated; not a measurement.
{"formula": "Zn2In2S5", "space_group": "R3m", "property": "lattice thermal conductivity", "of": {"temperature_K": 300}, "method": {"name": "the phonons' Boltzmann equation with three-phonon, four-phonon and isotope scattering, and wave-like tunnelling between branches, on forces from r²SCAN+rVV10", "program": "The DFT code, phono3py 4.13 and FourPhonon 1.3, with our own scripts for the force constants", "known_error": "In our test of r²SCAN+rVV10 near 300 K on 14 crystals of layers or chains, and none of molecules, it was typically a factor of 1.4 from the measured value, and mostly too high."}, "notes": ["The crystal is taken as perfectly ordered, and any mixing of its elements on one kind of site, as in a solid solution, would usually lower the conductivity, and greatly if their masses differ widely.", "The conductivity is a mean over directions, for the perfect lattice as it is at 0 K, whether or not that survives to this temperature.", "The force constants were fitted to the forces in 158 randomly displaced supercells, with Born charges found by perturbation theory with r²SCAN.", "Across weak bonds the value is the least sure: in three layered crystals, other random supercells moved it by 11 to 24%, and the ratio of the best direction to the worst by up to 37%.", "The strongest bonds set the cubic forces' share, which says little of a loosely held atom.", "The carriers' medians are weighted by the heat that each mode carries, and that of the free path needn't be the product of the other two. These medians follow whichever modes still carry the heat, so more scattering can raise them.", "The carriers' speed along a direction is only its part that way, and the figures that name no direction are of the mean.", "Branches are counted from the lowest at each wavevector.", "The phonons' mesh has 1,089 wavevectors, and a listed mode's share of the heat is that of all its equivalent wavevectors together. The modes nearest Γ also stand for the longer waves that the mesh misses, so their shares, and those of the lowest frequencies, depend on the mesh.", "Tunnelling between branches is in the conductivity, and is left out of the shares of the heat and of the medians.", "The grains' walls are taken to scatter every phonon. The values by axis within one grain have the bulk crystal's tunnelling.", "An element's sites are numbered in the order in which the structure lists them.", "Wavevectors q are in the reciprocal axes of the conventional cell."], "caution": "Some of these results are doubtful; see the notes after them.", "structure": {"cell": {"a": 3.864, "c": 45.492}, "sites": [["Zn", "3a", 0, 0, 0], ["Zn", "3a", 0, 0, 0.1691], ["In", "3a", 0, 0, 0.407], ["In", "3a", 0, 0, 0.585], ["S", "3a", 0, 0, 0.0961], ["S", "3a", 0, 0, 0.2233], ["S", "3a", 0, 0, 0.3522], ["S", "3a", 0, 0, 0.4886], ["S", "3a", 0, 0, 0.951]], "relaxed_in": "r²SCAN+rVV10", "starting_structure": "a calculated one from the Materials Project"}, "values": {"conductivity_W_per_m_K": 3.4, "conductivity_by_axis_W_per_m_K": {"a": 4.1, "b": 4.1, "c": 1.9}, "isotopically_pure_conductivity_W_per_m_K": 3.4, "conductivity_in_100_nm_grains_W_per_m_K": 2.3, "conductivity_by_axis_within_one_100_nm_grain_W_per_m_K": {"a": 3.0, "b": 3.0, "c": 0.81}, "frequency_below_which_heat_is_carried_in_100_nm_grains_cm-1": {"50%": 67, "90%": 116}, "percent_of_heat_by_the_lowest_three_branches_in_100_nm_grains": 35, "lattice_thermal_diffusivity_mm2_per_s": 2.0, "isochoric_heat_capacity_MJ_per_m3_K": 1.73, "heat_carriers": {"median_free_path_nm": 27, "median_speed_km_per_s": 2.1, "median_lifetime_ps": 13, "percent_of_heat_capacity_that_carries_half_the_heat": 1.2}, "heat_carriers_along_the_best_direction": {"median_speed_km_per_s": 1.6, "median_lifetime_ps": 9.2, "percent_of_heat_capacity_that_carries_half_the_heat": 1.1}, "heat_carriers_along_the_worst_direction": {"median_speed_km_per_s": 2.0, "median_lifetime_ps": 270, "percent_of_heat_capacity_that_carries_half_the_heat": 0.03}, "frequency_below_which_heat_is_carried_cm-1": {"50%": 45, "90%": 104}, "percent_of_heat_by_frequency_cm-1": {"0 to 20": 15, "20 to 40": 21, "40 to 60": 23, "60 to 80": 16, "80 to 100": 14, "100 to 120": 6, "120 to 140": 2, "over 140": 4}, "percent_of_heat_by_branch": {"1": 10, "2": 24, "3": 13, "4": 14, "5": 5, "6": 5, "7 to 27": 29}, "modes_that_carry_the_most_heat": [{"branch": 3, "at": "q = (0, 0, 1/3)", "equivalent_wavevectors": 2, "frequency_cm-1": 12, "speed_km_per_s": 4.8, "lifetime_ps": 400, "percent_of_heat": 4.6}, {"branch": 2, "at": "q = (1/11, 0, 0)", "equivalent_wavevectors": 6, "frequency_cm-1": 23, "speed_km_per_s": 2.3, "lifetime_ps": 73, "percent_of_heat": 3.2}, {"branch": 2, "at": "q = (0, 1/11, 1/3)", "equivalent_wavevectors": 6, "frequency_cm-1": 23, "speed_km_per_s": 2.3, "lifetime_ps": 71, "percent_of_heat": 2.9}, {"branch": 4, "at": "q = (0, 1/11, 1/3)", "equivalent_wavevectors": 6, "frequency_cm-1": 44, "speed_km_per_s": 4.2, "lifetime_ps": 19, "percent_of_heat": 2.5}, {"branch": 4, "at": "q = (1/11, 0, 0)", "equivalent_wavevectors": 6, "frequency_cm-1": 44, "speed_km_per_s": 4.2, "lifetime_ps": 18, "percent_of_heat": 2.5}, {"branch": 2, "at": "q = (1/11, 0, 1/3)", "equivalent_wavevectors": 6, "frequency_cm-1": 23, "speed_km_per_s": 2.3, "lifetime_ps": 61, "percent_of_heat": 2.4}, {"branch": 2, "at": "q = (0, 0, 1/3)", "equivalent_wavevectors": 2, "frequency_cm-1": 5, "speed_km_per_s": 2.0, "lifetime_ps": 1100, "percent_of_heat": 2.0}, {"branch": 1, "at": "q = (0, 0, 1/3)", "equivalent_wavevectors": 2, "frequency_cm-1": 5, "speed_km_per_s": 2.0, "lifetime_ps": 1100, "percent_of_heat": 2.0}], "heat_capacity_weighted_anharmonic_linewidth_percent_of_frequency": 4.0, "cubic_forces_at_classical_thermal_displacements_percent_of_harmonic": 20, "four_phonon_percent_of_heat_carrying_phonons_scattering": 14, "tunnelling_percent_of_conductivity": 4}, "ground_state": {"method": "r²SCAN+rVV10", "program": "dft", "energy_above_hull_meV_per_atom": 86, "magnetic_order": "none"}, "notes_on_the_results": {"notes": ["The conductivity would be 18% higher without four-phonon scattering, and 1% lower in the relaxation-time approximation.", "Our own correction for the longest sound waves, which phono3py's mesh samples poorly, has taken 4% off the conductivity.", "Tunnelling isn't calculated again for the mean values without four-phonon scattering, with one isotope of each element and in grains, but is held at 0.14 W/(m K).", "By the fitted force constants, the lowest optical mode at Γ is 33 cm⁻¹, moving the atoms mostly perpendicular to c, with 62% of its kinetic energy on In (32% on In2 and 30% on In1), 25% on S and 13% on Zn; and the lowest mode of the waves that double the cell, at q = (0, 0, 3/2), is 19 cm⁻¹, moving the atoms mostly perpendicular to c, with 46% of its kinetic energy on In (35% on In2 and 11% on In1), 32% on S and 22% on Zn (17% on Zn1). Under 40 cm⁻¹ the fit can be off by tens of cm⁻¹, and can hide a weak instability.", "At 300 K its phonons are strongly damped. Heat then also shifts their frequencies, which is left out, and can change the value by a third or more.", "The fitted force constants give no imaginary phonon.", "Its harmonic spectrum, by frozen waves, leaves it unsettled whether any mode is imaginary.", "The remaining notes are on the crystal's structure and ground state.", "In r²SCAN+rVV10, a gap as narrow as this crystal's is often half the real one, or less."]}, "run_times": {"this_property": ["Drawing of randomly displaced supercells: 1 s on 4 vCPUs (Intel Xeon).", "r²SCAN+rVV10 single point, 162 runs: from 13 s (36 atoms, 28 k-points) to 49 s (45 atoms, 54 k-points) on 16 vCPUs, summing to 56 min.", "r²SCAN DFPT permittivity and Born charges with their ground state (9 atoms, 200 k-points, further k-points of its own for the field's response): 50 s on 16 vCPUs (Intel Xeon).", "phono3py and FourPhonon, phonon Boltzmann transport with three-phonon scattering and randomly sampled four-phonon processes, after a fit of force constants to given forces (9 atoms, 1,089 three-phonon q-points): 3.3 min on 16 vCPUs (Intel Xeon).", "Together these used 16 vCPU-hours."]}}